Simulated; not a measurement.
{"formula": "Sr3I5Br", "space_group": "P2/m", "property": "orbital make-up of the electronic states", "method": {"name": "r²SCAN+rVV10, with Löwdin's projections of the states", "program": "our DFT code", "known_error": "In our tests on 61 crystals, our DFT code and VASP agreed within 0.05 eV on a centre and 1 point on a share nine times in ten, but another choice of orbitals often changes a share by 10 to 60% of itself, and typically moves a centre by 0.1 eV, or by 0.3 for an early metal's d and 0.7 for a metal's p."}, "notes": ["Our DFT code projects the states on free atoms' orbitals, made orthogonal by Löwdin's method, and our own script averages over energy, so counts and shares are approximate.", "A shell's centre is the mean energy of the middle 80% of its filled states, over all its element's atoms, and its marks are the means around their 10% and 90% points. Its count includes its share of the bonds, so a formally empty shell has one too.", "Energies are from the valence-band top, and states are counted down to −17 eV. A shell may have gaps between its marks, so its centre is a mean and needn't be a level. Weight in a distant band can pull a mark far out, and the centre too.", "The shares of the highest filled and the lowest empty state are means over any states that are degenerate with them. Those within 0.3 eV can differ, since a flatter band nearby can outweigh that state.", "The rest of the states lies in shells that aren't named, such as most elements' outer s, or in no orbital, as between the atoms. Most metals' empty p shells aren't projected on, so their neighbours' counts and shares take in part of that weight.", "The empty d shell of Sr is projected on for the shares, and not for the counts.", "The d shell of Sr is wide enough to take in part of the neighbours' states, so its weight in the filled states can be too high.", "These states are calculated without spin–orbit coupling, which would split Br 4p and I 5p.", "The remaining notes are on the crystal's structure and ground state.", "The gap of a halide in r²SCAN+rVV10 is typically 25 to 35% too narrow, by our tests.", "With spin–orbit coupling a gap in r²SCAN+rVV10 is usually too narrow, so it needn't be nearer the real one than the gap without."], "caution": "The crystal's structure or ground state is in some doubt; see the notes after the results.", "values": {"filled_shells": {"I 5p": {"electrons_per_atom": 5.8, "centre_eV": -1.21, "lower_mark_eV": -2.1, "upper_mark_eV": -0.5}, "Br 4p": {"electrons_per_atom": 5.8, "centre_eV": -2.0, "lower_mark_eV": -2.6, "upper_mark_eV": -1.0}}, "shares_within_0.3_eV_of_the_valence_band_top_percent": {"I 5p": 96, "Sr 4d": 3, "Br 4p": 1, "the rest": 1}, "shares_within_0.3_eV_of_the_conduction_band_bottom_percent": {"Sr 4d": 76, "I 5p": 3, "the rest": 22}, "shares_of_the_highest_filled_state_percent": {"I 5p": 98, "Sr 4d": 1, "the rest": 1}, "shares_of_the_lowest_empty_state_percent": {"Sr 4d": 75, "I 5p": 2, "the rest": 23}}, "structure": {"cell": {"a": 7.438, "b": 4.838, "c": 22.542, "beta": 91.99}, "sites": [["Sr", "1a", 0, 0, 0], ["Sr", "1h", 0.5, 0.5, 0.5], ["Sr", "2m", 0.0223, 0, 0.6677], ["Sr", "2n", 0.4809, 0.5, 0.8272], ["I", "2m", 0.2416, 0, 0.8819], ["I", "2m", 0.2988, 0, 0.2355], ["I", "2m", 0.3795, 0, 0.5873], ["I", "2n", 0.13, 0.5, 0.4178], ["I", "2n", 0.252, 0.5, 0.0542], ["Br", "2n", 0.1915, 0.5, 0.7299]], "relaxed_in": "r²SCAN+rVV10", "starting_structure": "a calculated one from the Alexandria database"}, "ground_state": {"method": "r²SCAN+rVV10", "program": "our DFT code", "energy_above_hull_meV_per_atom": 50, "magnetic_order": "none"}, "notes_on_the_results": {"notes": ["The remaining notes are on the crystal's structure and ground state.", "The crystal's relaxation moved far from the starting structure."]}, "run_times": {"this_property": ["Our DFT code, r²SCAN+rVV10 single point with density of states, 2 runs (18 atoms, 60 k-points, 288-point k-mesh for the density of states): 2.3 to 2.8 min each on 16 vCPUs (Intel Xeon).", "Of these, the runs added for the analysis of the shells (methods run: r²SCAN+rVV10) used 36 vCPU-minutes.", "Of these, the runs added for the analysis of the band edges (methods run: r²SCAN+rVV10) used 44 vCPU-minutes.", "A calculation may also rest on runs that weren't added for it."]}}